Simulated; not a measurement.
{"formula": "AlN", "space_group": "F-43m", "property": "point defect", "of": {"defect": "Pr on Al's site"}, "method": {"name": "HSE06 supercell at one k-point, with the atoms held where r²SCAN left them after a search in PBEsol, and corrected for its size, with the 4f electrons of Pr held in the core, as many as Pr³⁺ has", "program": "VASP 6.6.1, with our DFT code for the band gap and the permittivities, and pydefect 0.10.1 for the correction", "known_error": "This sort of defect wasn't checked systematically, but donors' levels deeper than 0.1 eV were 0.3 eV from measured ones on average, and anion vacancies' 0.5 eV; any level at which the 4f shell of Pr gains or loses an electron is missing, and so is any charge that needs one; it binds localised holes less deeply than our study in r²SCAN, by up to 2 eV in the widest gaps."}, "notes": ["The 4f electrons of Pr are held in the core, so any band edge, level or trapping that they would bring is left out.", "An electron that might trap itself beside it wasn't sought. Only the nearest neighbours are listed, so longer bonds may be left out.", "The remaining notes are on the crystal's structure and ground state.", "The gap in r²SCAN is typically 20 to 30% too narrow, by our tests."], "caution": "Some of these results are doubtful; see the notes after them.", "structure": {"cell": {"a": 4.37}, "sites": [["Al", "4a", 0, 0, 0], ["N", "4c", 0.25, 0.25, 0.25]], "relaxed_in": "r²SCAN", "starting_structure": "a calculated one from the Materials Cloud three-dimensional crystals database, as copied in the data set Massive Atomic Diversity"}, "values": {"host_band_gap_eV": 4.55, "stable_charges": [1, 0], "transition_levels": [{"charges": "+1/0", "above_valence_band_eV": 0.67, "below_conduction_band_eV": 3.88}]}, "ground_state": {"method": "r²SCAN", "program": "our DFT code", "energy_above_hull_meV_per_atom": 24, "magnetic_order": "none"}, "notes_on_the_results": {"notes": ["Charges from +2 to −2 were calculated, in a supercell of 72 atoms whose images lie 9.8 Å apart. There, at one mean-value k-point, away from Γ, VASP relaxed 13 defect structures with PBEsol, and then, with r²SCAN, the best at each charge that the defect held. A relaxation stops, often at its first step in the second functional, once it is predicted to gain under 4 meV more in the first or 8 meV in the second, and that gain is counted. One that runs out of steps may have up to 50 meV left. The size correction (after Kumagai and Oba) uses a static permittivity of 8.0.", "VASP then ran HSE06 on three of the defect's structures and on the perfect cell, with the atoms held. Those are the states that were stable in r²SCAN or might become so, and the hybrid hasn't tested any other charge. The valence-band top is the perfect cell's highest level, moved by r²SCAN's step from its k-point to the true top, and the gap of 4.6 eV is HSE06's by our DFT code.", "As the Fermi level rises through the gap, the defect's charge goes from +1 to 0. (+1/0) lies 0.67 eV above the valence-band top and 3.88 eV below the conduction-band bottom. No negative state was found to be stable in the gap.", "Counting from the valence-band top, the study from r²SCAN's energies, in the same gap, has (+1/0) at 1.04 eV. That study's energy at a charge of +1 isn't plain r²SCAN's, whose self-interaction tends to spread a carrier. The trapped hole's energy is taken from its orbital, as calculated in the same structure without that carrier.", "At a charge of 0, it has 4 N at 2.25 Å, where Al had 4 N at 1.89 Å. At a charge of +1, with one unpaired electron and 62% of the atoms' spin on one N, it has 4 N at 2.24 to 2.29 Å, where Al had 4 N at 1.89 Å.", "With self-interaction taken out, the study in r²SCAN traps a hole 1.04 eV from the valence-band top, at a charge of +1. Methods can differ by half an eV or more on such a carrier, even on one structure.", "HSE06 often makes so wide a gap too narrow, by a few tenths of an eV or, in the widest, by over 2 eV, so levels may lie further from one edge or both than is given, and one just inside the true gap may be missed.", "The remaining notes are on the crystal's structure and ground state.", "The crystal lies 24 meV per atom above another structure of this formula, a measured one (COD 9008860) in space group P6_3mc."]}, "run_times": {"this_property": ["Our DFT code, r²SCAN single point (2 atoms, 432 k-points): 3 s on 4 vCPUs (Intel Xeon).", "Our DFT code, HSE06 single point with band energies (2 atoms, 6×6×6 k-mesh, bands at 1 k-point): 2 s on 16 vCPUs (Intel Xeon).", "Our DFT code, r²SCAN single point with band energies (2 atoms, 10×10×10 k-mesh, bands at 4 k-points): 6 s on 4 vCPUs (Intel Xeon).", "Our DFT code, r²SCAN DFPT Γ-point phonons, permittivity and Born charges with their ground state (2 atoms, 432 k-points, further k-points of its own for the field's response): 6 s on 4 vCPUs (Intel Xeon).", "pydefect, finite-size charge corrections, 20 runs: 2 to 4 s each on 4 vCPUs, summing to 51 s.", "Its runs, timed or not, include those on the perfect crystal, and the semilocal search for the defect's structures."]}}